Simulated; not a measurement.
{"formula": "YCd4O(BO3)3", "space_group": "Cm", "property": "formation and cohesive energy", "units": {"formation energy": "eV per atom", "cohesive energy": "eV per atom"}, "notes": ["The measured volume is a single paper's, mostly at room temperature, and other papers' can differ from it by 1 or 2%.", "These energies are for 0 K, without zero-point motion, and without spin–orbit coupling unless their method names it.", "The starting structure is a measured one from the Crystallography Open Database, with 18 atoms in the primitive cell.", "A method without structure_from relaxed the crystal itself. Its time sums all of its runs on this crystal, with any search of magnetic orders. A method with structure_from starts from that ground state, whose runs its time leaves out, and so does one with relaxed_again_from, which then relaxes the crystal by its own method. Runs on elements and free atoms, which many crystals share, are mostly left out too. Machines differ, so like runs' times can differ severalfold. K-points are counted before symmetry."], "calculated": {"the local density approximation": [{"method": "LDA", "program": "our DFT code", "notes": ["Its PAW files were made for PBE, and in tests two programs' LDA formation energies typically differed by 0.01 eV per atom, and by 0.02 in oxides."], "values": {"formation energy": -2.279}, "volume_above_measured_percent": -4.7, "vCPU_hours": 0.12, "longest_run": "Our DFT code, LDA single point (18 atoms, 192 k-points): 31 s on 4 vCPUs (Intel Xeon)"}], "GGAs": [{"method": "BLYP", "program": "our DFT code", "values": {"formation energy": -2.114}, "volume_above_measured_percent": 6.8, "vCPU_hours": 0.17, "longest_run": "Our DFT code, BLYP single point (18 atoms, 180 k-points): 36 s on 4 vCPUs (Intel Xeon)"}, {"method": "PBE", "program": "VASP 6.6.1", "values": {"formation energy": -2.015}, "volume_above_measured_percent": 3.1}, {"method": "PBE", "program": "our DFT code", "values": {"formation energy": -2.012}, "volume_above_measured_percent": 3.1, "vCPU_hours": 0.17, "longest_run": "Our DFT code, PBE single point (18 atoms, 192 k-points): 33 s on 4 vCPUs (Intel Xeon)"}, {"method": "PBEsol", "program": "our DFT code", "values": {"formation energy": -2.062}, "volume_above_measured_percent": -1.3, "vCPU_hours": 0.13, "longest_run": "Our DFT code, PBEsol single point (18 atoms, 192 k-points): 30 s on 4 vCPUs (Intel Xeon)"}, {"method": "PBEsol", "program": "VASP 6.6.1", "values": {"formation energy": -2.067}, "volume_above_measured_percent": -1.3}, {"method": "revPBE", "program": "our DFT code", "values": {"formation energy": -1.893}, "volume_above_measured_percent": 6.0, "vCPU_hours": 0.26, "longest_run": "Our DFT code, revPBE single point (18 atoms, 192 k-points): 32 s on 4 vCPUs (Intel Xeon)"}, {"method": "RPBE", "program": "our DFT code", "values": {"formation energy": -1.889}, "volume_above_measured_percent": 7.2, "vCPU_hours": 0.18, "longest_run": "Our DFT code, RPBE single point (18 atoms, 180 k-points): 33 s on 4 vCPUs (Intel Xeon)"}], "GGAs with dispersion forces": [{"method": "BEEF-vdW", "program": "VASP 6.6.1", "values": {"formation energy": -2.052}, "volume_above_measured_percent": 4.4}, {"method": "optB86b-vdW", "program": "VASP 6.6.1", "values": {"formation energy": -2.157}, "volume_above_measured_percent": 0.3}, {"method": "PBE+D3", "program": "our DFT code", "values": {"formation energy": -2.054}, "volume_above_measured_percent": 0.9, "vCPU_hours": 0.12, "longest_run": "Our DFT code, PBE+D3 single point (18 atoms, 192 k-points): 25 s on 4 vCPUs (Intel Xeon)"}, {"method": "rev-vdW-DF2", "program": "VASP 6.6.1", "values": {"formation energy": -2.149}, "volume_above_measured_percent": 0.6}, {"method": "revPBE+D3", "program": "our DFT code", "values": {"formation energy": -1.976}, "volume_above_measured_percent": 1.3, "vCPU_hours": 0.14, "longest_run": "Our DFT code, revPBE+D3 single point (18 atoms, 192 k-points): 29 s on 4 vCPUs (Intel Xeon)"}, {"method": "rVV10", "program": "VASP 6.6.1", "values": {"formation energy": -2.18}, "volume_above_measured_percent": 3.1}, {"method": "vdW-DF-cx", "program": "VASP 6.6.1", "values": {"formation energy": -2.1}, "volume_above_measured_percent": -0.7}, {"method": "vdW-DF2", "program": "VASP 6.6.1", "values": {"formation energy": -2.263}, "volume_above_measured_percent": 7.7}, {"method": "vdW-DF3-opt2", "program": "VASP 6.6.1", "values": {"formation energy": -2.175}, "volume_above_measured_percent": 0.0}], "meta-GGAs": [{"method": "LAK", "program": "VASP 6.6.1", "values": {"formation energy": -2.309}, "volume_above_measured_percent": 2.8, "notes_on_the_results": {"notes": ["Its formation energy is from hcp Y (space group P6_3/mmc, ferromagnetic in LAK, unlike the real metal), hcp Cd (space group P6_3/mmc), α-rhombohedral B (space group R-3m) and O₂ molecules."]}}, {"method": "MS2", "program": "VASP 6.6.1", "values": {"formation energy": -2.055}, "volume_above_measured_percent": -0.8, "notes_on_the_results": {"notes": ["Its formation energy is from hcp Y (space group P6_3/mmc, ferromagnetic in MS2, unlike the real metal), hcp Cd (space group P6_3/mmc), α-rhombohedral B (space group R-3m) and O₂ molecules."]}}, {"method": "revTPSS", "program": "VASP 6.6.1", "notes": ["In our tests this functional took one or more elements, which it isn't run on, to energies that seem too low by over 0.1 eV per atom. A compound could do the same."], "values": {"formation energy": -2.017}, "volume_above_measured_percent": 0.3}, {"method": "r²SCAN", "program": "our DFT code", "values": {"formation energy": -2.247, "cohesive energy": 5.32}, "volume_above_measured_percent": -0.3, "vCPU_hours": 0.23, "longest_run": "Our DFT code, r²SCAN single point (18 atoms, 48 k-points, spin-polarised): 25 s on 4 vCPUs (Intel Xeon)", "notes_on_the_results": {"notes": ["Its formation energy is from hcp Y (space group P6_3/mmc, ferromagnetic in r²SCAN, unlike the real metal; the moments lower it by about 40 meV per atom), hcp Cd (space group P6_3/mmc), α-rhombohedral B (space group R-3m) and O₂ molecules."]}}, {"method": "r²SCAN", "program": "VASP 6.6.1", "values": {"formation energy": -2.245, "cohesive energy": 5.3}, "volume_above_measured_percent": -0.3, "notes_on_the_results": {"notes": ["Its formation energy is from hcp Y (space group P6_3/mmc, ferromagnetic in r²SCAN, unlike the real metal; the moments lower it by about 40 meV per atom), hcp Cd (space group P6_3/mmc), α-rhombohedral B (space group R-3m) and O₂ molecules."]}}, {"method": "r²SCAN", "program": "ABINIT 10.8.3", "notes": ["With this program's PAW files, the formation energies of some oxides, nitrides and fluorides lay 0.04 to 0.07 eV per atom from another program's in tests."], "values": {"formation energy": -2.239}, "volume_above_measured_percent": -0.3, "notes_on_the_results": {"notes": ["Its formation energy is from hcp Y (space group P6_3/mmc, ferromagnetic in r²SCAN, unlike the real metal; the moments lower it by about 40 meV per atom), hcp Cd (space group P6_3/mmc), α-rhombohedral B (space group R-3m) and O₂ molecules."]}}, {"method": "r²SCAN+D3", "program": "our DFT code", "values": {"formation energy": -2.269}, "volume_above_measured_percent": -1.3, "vCPU_hours": 0.15, "longest_run": "Our DFT code, r²SCAN+D3 single point (18 atoms, 48 k-points, spin-polarised): 26 s on 4 vCPUs (Intel Xeon)", "notes_on_the_results": {"notes": ["Its formation energy is from hcp Y (space group P6_3/mmc, ferromagnetic in r²SCAN+D3, unlike the real metal; the moments lower it by about 40 meV per atom), hcp Cd (space group P6_3/mmc), α-rhombohedral B (space group R-3m) and O₂ molecules."]}}, {"method": "r²SCAN+D4", "program": "our DFT code", "values": {"formation energy": -2.281}, "volume_above_measured_percent": -1.2, "vCPU_hours": 0.17, "longest_run": "Our DFT code, r²SCAN+D4 single point (18 atoms, 48 k-points, spin-polarised): 27 s on 4 vCPUs (Intel Xeon)", "notes_on_the_results": {"notes": ["Its formation energy is from hcp Y (space group P6_3/mmc, ferromagnetic in r²SCAN+D4, unlike the real metal; the moments lower it by about 40 meV per atom), hcp Cd (space group P6_3/mmc), α-rhombohedral B (space group R-3m) and O₂ molecules."]}}, {"method": "r²SCAN+rVV10", "program": "our DFT code", "values": {"formation energy": -2.287, "cohesive energy": 5.46}, "volume_above_measured_percent": -1.4, "vCPU_hours": 0.17, "longest_run": "Our DFT code, r²SCAN+rVV10 single point with band energies (18 atoms, 48 k-points, bands at 10 k-points): 15 s on 4 vCPUs (Intel Xeon)", "notes_on_the_results": {"notes": ["Its formation energy is from hcp Y (space group P6_3/mmc, ferromagnetic in r²SCAN+rVV10, unlike the real metal; the moments lower it by about 40 meV per atom), hcp Cd (space group P6_3/mmc), α-rhombohedral B (space group R-3m) and O₂ molecules."]}}, {"method": "SCAN", "program": "VASP 6.6.1", "values": {"formation energy": -2.252}, "volume_above_measured_percent": -0.9, "notes_on_the_results": {"notes": ["Its formation energy is from hcp Y (space group P6_3/mmc, ferromagnetic in SCAN, unlike the real metal), hcp Cd (space group P6_3/mmc), α-rhombohedral B (space group R-3m) and O₂ molecules."]}}], "hybrid functionals": [{"method": "B3LYP", "program": "our DFT code", "values": {"formation energy": -2.238}, "volume_above_measured_percent": 3.0, "vCPU_hours": 0.94, "longest_run": "Our DFT code, B3LYP single point with band energies (18 atoms, 48 k-points, bands at 2 k-points): 95 s on 16 vCPUs (Intel Xeon)", "notes_on_the_results": {"notes": ["Its formation energy is from hcp Y (space group P6_3/mmc, antiferromagnetic in the lowest state that our search found in B3LYP, unlike the real metal), hcp Cd (space group P6_3/mmc), α-rhombohedral B (space group R-3m) and O₂ molecules."]}}, {"method": "HSE06", "program": "our DFT code", "values": {"formation energy": -2.109}, "volume_above_measured_percent": 0.1, "vCPU_hours": 0.88, "longest_run": "Our DFT code, HSE06 single point with band energies (18 atoms, 48 k-points, bands at 1 k-point): 86 s on 16 vCPUs (Intel Xeon)", "notes_on_the_results": {"notes": ["Its formation energy is from hcp Y (space group P6_3/mmc, ferromagnetic in the lowest state that our search found in HSE06, unlike the real metal; the moments lower it by about 50 meV per atom), hcp Cd (space group P6_3/mmc), α-rhombohedral B (space group R-3m) and O₂ molecules."]}}, {"method": "HSE06", "program": "VASP 6.6.1", "values": {"formation energy": -2.115}, "volume_above_measured_percent": -0.1, "notes_on_the_results": {"notes": ["Its formation energy is from hcp Y (space group P6_3/mmc, ferromagnetic in the lowest state that our search found in HSE06, unlike the real metal; the moments lower it by about 50 meV per atom), hcp Cd (space group P6_3/mmc), α-rhombohedral B (space group R-3m) and O₂ molecules."]}}, {"method": "HSE06+D3", "program": "our DFT code", "values": {"formation energy": -2.141}, "volume_above_measured_percent": -2.3, "vCPU_hours": 0.58, "longest_run": "Our DFT code, HSE06 single point with band energies (18 atoms, 48 k-points, bands at 1 k-point): 41 s on 16 vCPUs (Intel Xeon)", "notes_on_the_results": {"notes": ["Its formation energy is from hcp Y (space group P6_3/mmc, antiferromagnetic in the lowest state that our search found in HSE06+D3, unlike the real metal), hcp Cd (space group P6_3/mmc), α-rhombohedral B (space group R-3m) and O₂ molecules."]}}, {"method": "HSEsol", "program": "our DFT code", "values": {"formation energy": -2.162}, "volume_above_measured_percent": -3.0, "vCPU_hours": 3.7, "longest_run": "Our DFT code, HSEsol single point with band energies (18 atoms, 48 k-points, bands at 1 k-point): 7.6 min on 16 vCPUs (AMD EPYC)", "notes_on_the_results": {"notes": ["Its formation energy is from hcp Y (space group P6_3/mmc, ferromagnetic in the lowest state that our search found in HSEsol, unlike the real metal), hcp Cd (space group P6_3/mmc), α-rhombohedral B (space group R-3m) and O₂ molecules."]}}, {"method": "PBE0", "program": "our DFT code", "values": {"formation energy": -2.12}, "volume_above_measured_percent": -0.1, "vCPU_hours": 0.68, "longest_run": "Our DFT code, PBE0 relaxation (18 atoms, 24 k-points, 6 steps): 45 s on 16 vCPUs (AMD EPYC)", "notes_on_the_results": {"notes": ["Its formation energy is from hcp Y (space group P6_3/mmc, ferromagnetic in the lowest state that our search found in PBE0, unlike the real metal), hcp Cd (space group P6_3/mmc), α-rhombohedral B (space group R-3m) and O₂ molecules."]}}, {"method": "r²SCAN0", "program": "our DFT code", "values": {"formation energy": -2.285}, "volume_above_measured_percent": -1.8, "vCPU_hours": 0.93, "longest_run": "Our DFT code, r²SCAN0 single point with band energies (18 atoms, 48 k-points, bands at 1 k-point): 98 s on 16 vCPUs (Intel Xeon)", "notes_on_the_results": {"notes": ["Its formation energy is from hcp Y (space group P6_3/mmc, antiferromagnetic in the lowest state that our search found in r²SCAN0, unlike the real metal), hcp Cd (space group P6_3/mmc), α-rhombohedral B (space group R-3m) and O₂ molecules."]}}, {"method": "r²SCANh", "program": "our DFT code", "values": {"formation energy": -2.263}, "volume_above_measured_percent": -1.0, "vCPU_hours": 0.89, "longest_run": "Our DFT code, r²SCANh single point with band energies (18 atoms, 48 k-points, bands at 1 k-point): 90 s on 16 vCPUs (Intel Xeon)", "notes_on_the_results": {"notes": ["Its formation energy is from hcp Y (space group P6_3/mmc, ferromagnetic in the lowest state that our search found in r²SCANh, unlike the real metal; the moments lower it by about 75 meV per atom), hcp Cd (space group P6_3/mmc), α-rhombohedral B (space group R-3m) and O₂ molecules."]}}]}, "without_a_value": [{"methods": ["AM05 in VASP"], "why": "Our set-up doesn't run it."}, {"methods": ["optB88-vdW in VASP"], "why": "Our set-up doesn't run it."}, {"methods": ["r²SCAN-L in VASP"], "why": "Our set-up doesn't run it."}, {"methods": ["OFR2 in VASP"], "why": "Our set-up doesn't run it."}]}